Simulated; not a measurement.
{"material": "amorphous Ti₅₁Ba₃₀Ge₁₁Si₈ oxide", "family": "optical oxide films and glasses", "design": {"base": "Ti", "second": "Si", "second_percent": 8, "third": "Ba", "third_percent": 30, "fourth": "Ge", "fourth_percent": 11}, "nominal_atomic_percent": {"Ba": 11.11, "Ge": 4.07, "O": 62.96, "Si": 2.96, "Ti": 18.89}, "method": "One cell of this glass, which learned potentials quenched from the melt and DFT then relaxed. One cell's values scatter about the glass's. Springs kept the hot anions from pairing. So fast a quench leaves more disorder than a real glass has, and the composition may really crystallise or unmix. VASP then calculated the cells in r²SCAN+rVV10 at one k-point, without spin. A cell counts as relaxed if no force is over 0.15 eV/Å. A learned potential proposes how the ions follow a strain or a field, and directions in which it slides are pinned. That can leave one cell's modulus a fifth too high. The moduli are Voigt's averages, an upper bound. Neighbours are counted within 1.32 times the cation's usual distance to its three nearest anions, and their means are over the cations. The mean bond length averages each kind of bond's median. The formation energy is from the elements' crystals and molecules, whose runs had their own cutoff and k-meshes, with no correction. The electrons' responses are plain r²SCAN's. The spectrum is of independent electrons on a finer mesh, with the empty bands raised by HSE06's shift. Tauc's line is fitted where α is 30,000 to 200,000 per cm, and no gap is given where it ends well below the cells' lowest transitions. The index is at 633 nm, from ε∞ in a finite field, with that spectrum's dispersion.", "check_against_measurements": {"summary": "Against measurements on dense films and bulk glasses of oxides and oxynitrides, this method's mean error, and its root-mean-square error in a change, were: density 1% low and 5% (45 cases); Young's modulus 18% low and 21% (29 cases); index 1% high and 3% (34 cases); dielectric constant κ 3% low and 37% (76 cases); Tauc gap 13% low and 23% (31 cases, and 1 with no value). Over amorphous materials of all sorts, they were 1% high and 2% for 50 bond lengths, and 1% high and 13% for 53 coordination numbers. No formation energy or thermal conductivity was compared.", "properties": {"density": {"bar": "met", "least_change_taken_as_resolved": "12%"}, "Young's modulus": {"bar": "missed, with an error in a change of 21% (23% among films), against a bar of 11% and 64% for predicting no change", "least_change_taken_as_resolved": "26%"}, "refractive index": {"bar": "missed, with an error in a change of 4.1% among films, against a bar of 3.5% and 19% for predicting no change", "least_change_taken_as_resolved": "7%"}, "dielectric constant κ": {"bar": "missed, with an error in a change of 37% (45% among films), against a bar of 15% and 90% for predicting no change", "least_change_taken_as_resolved": "57%"}, "Tauc gap": {"bar": "missed, with an error in a change of 23%, against a bar of 9% and 39% for predicting no change", "least_change_taken_as_resolved": "26%"}, "mean bond length": {"bar": "missed, with an error in a change of 2.7% among films, against a bar of 2% and 22% for predicting no change", "least_change_taken_as_resolved": "4%"}, "mean coordination number": {"bar": "missed, with an error in a change of 13% (15% among films), against a bar of 10% and 69% for predicting no change", "least_change_taken_as_resolved": "17%"}}}, "atoms_in_the_cell": {"Ba": 11, "Ge": 4, "O": 63, "Si": 3, "Ti": 19}, "density_g_per_cm3": 4.215, "youngs_modulus_gpa": 63.375, "mean_coordination": 5.649, "mean_bond_length_angstrom": 2.223, "formation_energy_ev_per_atom": -3.142, "static_dielectric_constant": 15.618, "refractive_index": 1.964, "tauc_gap_ev": 4.335, "bulk_modulus_gpa": 62.873, "shear_modulus_gpa": 23.789, "electronic_dielectric_constant": 3.705, "hse06_gap_between_levels_at_gamma_ev": 4.187, "failures": [], "structure_from_the_learned_potential": {"cubic_cell_side_angstrom": 11.407, "positions_angstrom": {"Ba": [[3.206, 10.631, 10.212], [7.982, 10.069, 9.981], [0.077, 9.965, 3.871], [5.491, 1.562, 7.91], [8.895, 2.957, 6.649], [3.298, 3.942, 11.248], [8.263, 10.054, 5.863], [9.263, 7.702, 1.831], [5.738, 5.855, 6.101], [10.456, 4.469, 0.468], [5.351, 7.656, 0.785]], "Ge": [[3.507, 7.949, 3.553], [8.653, 4.752, 3.62], [4.507, 3.593, 3.38], [1.466, 7.406, 1.121]], "O": [[0.823, 11.148, 0.03], [8.387, 0.957, 3.098], [8.008, 6.395, 9.427], [7.57, 4.406, 4.877], [5.074, 8.302, 9.623], [4.334, 10.068, 0.983], [6.999, 3.85, 8.214], [2.158, 2.743, 6.922], [5.37, 5.771, 8.72], [9.74, 6.066, 4.068], [5.473, 4.789, 2.537], [1.28, 5.864, 0.262], [3.642, 7.11, 5.028], [10.738, 7.902, 5.758], [1.759, 8.873, 6.164], [1.055, 9.516, 8.853], [1.552, 8.52, 11.176], [3.82, 7.653, 7.642], [6.453, 2.544, 1.138], [7.21, 1.462, 9.908], [6.352, 8.584, 6.753], [0.134, 0.904, 2.418], [2.922, 0.434, 2.391], [9.758, 1.988, 0.811], [1.003, 6.978, 7.919], [1.578, 0.227, 5.521], [0.329, 7.845, 2.318], [9.826, 3.554, 3.112], [2.961, 5.293, 6.982], [5.035, 8.678, 3.157], [5.488, 2.307, 4.011], [9.72, 5.672, 7.063], [6.015, 11.255, 3.051], [9.9, 8.384, 8.27], [5.731, 5.108, 11.2], [1.243, 5.96, 5.273], [3.756, 10.443, 7.209], [10.104, 8.94, 11.197], [1.671, 2.611, 4.257], [10.832, 10.454, 6.856], [0.03, 2.302, 10.057], [0.008, 1.463, 7.602], [7.97, 3.947, 11.004], [1.217, 2.623, 0.938], [6.661, 0.697, 5.681], [8.889, 9.769, 3.251], [10.461, 1.374, 4.844], [10.806, 6.125, 9.881], [3.33, 3.097, 2.221], [3.144, 6.456, 9.979], [8.08, 5.291, 2.017], [5.847, 10.643, 8.716], [4.27, 0.006, 4.724], [0.1, 3.765, 5.886], [7.288, 9.157, 1.196], [1.48, 4.369, 9.25], [2.778, 1.818, 9.47], [3.774, 4.286, 4.795], [2.716, 9.534, 3.752], [8.867, 0.544, 7.601], [10.451, 11.087, 9.495], [3.001, 7.13, 2.059], [8.034, 0.125, 0.638]], "Si": [[4.34, 6.957, 9.035], [10.383, 0.202, 7.962], [5.695, 0.767, 4.426]], "Ti": [[7.832, 1.87, 0.026], [0.559, 1.922, 5.675], [6.684, 4.308, 1.123], [0.07, 9.722, 10.509], [1.878, 1.857, 2.57], [1.378, 2.528, 8.704], [9.91, 1.719, 2.979], [0.035, 1.39, 0.221], [5.154, 9.281, 7.823], [10.781, 6.162, 5.585], [7.669, 10.63, 2.189], [0.244, 8.869, 7.394], [2.872, 10.47, 5.637], [6.925, 4.919, 9.597], [4.219, 10.5, 2.649], [2.11, 4.201, 5.732], [2.387, 6.969, 6.496], [1.274, 6.095, 9.606], [9.62, 6.666, 8.615]]}}, "structure_relaxed_by_dft": {"cubic_cell_side_angstrom": 11.443, "positions_angstrom": {"Ba": [[3.219, 10.669, 10.225], [8.031, 10.118, 10.032], [0.081, 10.019, 3.867], [5.553, 1.532, 7.924], [8.95, 2.986, 6.656], [3.292, 3.987, 11.299], [8.302, 10.094, 5.885], [9.272, 7.735, 1.835], [5.725, 5.862, 6.122], [10.489, 4.496, 0.488], [5.362, 7.695, 0.771]], "Ge": [[3.496, 7.973, 3.546], [8.661, 4.779, 3.637], [4.514, 3.595, 3.402], [1.461, 7.456, 1.113]], "O": [[0.834, 11.218, 0.017], [8.427, 0.969, 3.116], [8.034, 6.411, 9.461], [7.58, 4.439, 4.904], [5.064, 8.325, 9.637], [4.34, 10.112, 0.981], [7.037, 3.853, 8.253], [2.174, 2.738, 6.95], [5.393, 5.792, 8.755], [9.745, 6.111, 4.076], [5.488, 4.777, 2.54], [1.267, 5.92, 0.227], [3.628, 7.122, 5.024], [10.758, 7.971, 5.755], [1.761, 8.89, 6.192], [1.069, 9.558, 8.881], [1.576, 8.613, 11.24], [3.851, 7.642, 7.632], [6.476, 2.538, 1.14], [7.24, 1.459, 9.963], [6.378, 8.591, 6.761], [0.138, 0.918, 2.418], [2.911, 0.424, 2.426], [9.8, 2.028, 0.832], [1.012, 7.007, 7.939], [1.603, 0.211, 5.571], [0.32, 7.865, 2.327], [9.846, 3.564, 3.169], [2.959, 5.305, 6.991], [5.028, 8.712, 3.156], [5.487, 2.297, 4.032], [9.759, 5.714, 7.062], [6.029, 11.291, 3.049], [9.953, 8.394, 8.316], [5.745, 5.114, 11.235], [1.217, 5.971, 5.309], [3.777, 10.45, 7.233], [10.165, 8.989, 11.259], [1.666, 2.605, 4.279], [10.861, 10.477, 6.891], [0.043, 2.315, 10.096], [0.026, 1.45, 7.638], [7.996, 3.955, 11.045], [1.216, 2.659, 0.957], [6.674, 0.664, 5.688], [8.912, 9.811, 3.254], [10.519, 1.354, 4.86], [10.827, 6.092, 9.877], [3.337, 3.093, 2.233], [3.13, 6.484, 9.983], [8.105, 5.295, 2.019], [5.901, 10.648, 8.725], [4.284, 11.417, 4.734], [0.118, 3.731, 5.94], [7.3, 9.206, 1.194], [1.495, 4.374, 9.26], [2.796, 1.842, 9.515], [3.766, 4.291, 4.812], [2.707, 9.559, 3.768], [8.903, 0.567, 7.618], [10.481, 11.107, 9.515], [3.003, 7.161, 2.04], [8.107, 0.137, 0.65]], "Si": [[4.341, 6.972, 9.049], [10.417, 0.204, 7.985], [5.703, 0.752, 4.433]], "Ti": [[7.869, 1.886, 0.044], [0.579, 1.903, 5.707], [6.7, 4.309, 1.124], [0.087, 9.778, 10.549], [1.889, 1.869, 2.588], [1.388, 2.532, 8.742], [9.951, 1.731, 3.004], [0.044, 1.418, 0.24], [5.187, 9.293, 7.839], [10.797, 6.237, 5.587], [7.701, 10.676, 2.191], [0.254, 8.901, 7.433], [2.891, 10.479, 5.658], [6.942, 4.934, 9.628], [4.225, 10.531, 2.652], [2.099, 4.194, 5.764], [2.387, 6.982, 6.493], [1.261, 6.098, 9.612], [9.642, 6.676, 8.632]]}}, "run_times": ["melt and quench on the learned potential PET-MAD-S 1.6 (with VASP's single points, to correct its pressure), 6 runs (97 to 100 atoms): 4,917 to 11,670 s each on 4 vCPUs (AMD EPYC, Intel Xeon).", "r²SCAN+rVV10 relaxation in VASP, 6 runs (97 to 100 atoms): 699 to 1,421 s each on 16 vCPUs (AMD EPYC, Intel Xeon).", "r²SCAN response to a field in VASP, 4 runs (100 atoms): 1,286 to 3,717 s each on 16 vCPUs (AMD EPYC, Intel Xeon).", "r²SCAN+rVV10 force constants in VASP, 4 runs (100 atoms): 1,467 to 2,074 s each on 16 vCPUs (AMD EPYC, Intel Xeon).", "r²SCAN+rVV10 elastic constants in VASP, 6 runs (97 to 100 atoms): 2,414 to 5,801 s each on 16 vCPUs (AMD EPYC, Intel Xeon).", "HSE06 levels in VASP, 4 runs (100 atoms): 309 to 628 s each on 16 vCPUs (AMD EPYC, Intel Xeon).", "r²SCAN optical spectrum in VASP, 4 runs (100 atoms): 892 to 1,486 s each on 16 vCPUs (AMD EPYC, Intel Xeon)."]}